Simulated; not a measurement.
{"formula": "RhIr2Ga8", "space_group": "C2/m", "property": "Mössbauer parameters", "of": {"nucleus": "193Ir"}, "method": {"name": "r²SCAN", "program": "dft", "known_error": "These runs use's own PAW data, which differ from the ground state's."}, "notes": ["Spin–orbit coupling is left out, which can move the gradients at and beside Ir. In our tests it moved some heavy elements' by next to nothing, and Bi's in Bi₂Se₃ by over half."], "values": {"sites": {"Ir": {"isomer_shift_mm_per_s": -0.19, "quadrupole_splitting_mm_per_s": 2.59, "Vzz_1e21_V_per_m2": 16.1, "asymmetry": 0.53, "Vzz_axis": "at 78° to its shortest bond (to Ga)"}}}, "structure": {"cell": {"a": 8.627, "b": 10.034, "c": 4.4, "beta": 107.72}, "sites": [["Rh", "2a", 0, 0, 0], ["Ir", "4g", 0, 0.2813, 0], ["Ga", "4h", 0, 0.1485, 0.5], ["Ga", "4i", 0.4117, 0, 0.7046], ["Ga", "8j", 0.2393, 0.3638, 0.8306]], "relaxed_in": "r²SCAN", "starting_structure": "a calculated one from the Alexandria database"}, "ground_state": {"method": "r²SCAN", "program": "dft", "energy_above_hull_meV_per_atom": 113, "magnetic_order": "none"}, "notes_on_the_results": {"notes": ["The parameters are for atoms at rest. Velocities are for the γ ray of 73 keV. The splitting has the sign of eQVzz, for the ground level's tabulated quadrupole moment Q of +751 mb (Stone, IAEA, INDC(NDS)-0833, 2021).", "By Löwdin's projections in the DFT code, Ir's d orbitals hold 8.10 electrons, and dxy + dx²−y² − (dxz + dyz)/2 − dz² is −0.08, with z along the axis of Vzz. These counts move charge from anions to cations, so they compare only between sites with like neighbours, and to about 0.03 electron. A positive imbalance makes Vzz more positive, but uneven p orbitals, which aren't counted, often outweigh it.", "The isomer shift is against Ir metal, from the density at the nucleus by a straight line that is fitted to the measured shifts of 7 sites. So few sites make the known error itself unsure, and five of them are complex ions, which we calculated in salts of our own choice."]}, "run_times": {"this_property": ["r²SCAN single point with electric field gradients (11 atoms, 1,152 k-points): 3.8 min on 4 vCPUs (Intel Xeon).", "r²SCAN single point with electric field gradients on a coarser k-mesh as a check (11 atoms, 539 k-points): 1.7 min on 4 vCPUs (Intel Xeon).", "r²SCAN single point (11 atoms, 539 k-points): 9 s on 16 vCPUs (AMD EPYC).", "Together these used 25 vCPU-minutes."]}}